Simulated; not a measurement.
{"formula": "MgCd7Te8", "space_group": "F-43m", "property": "point defect", "of": {"defect": "Li on Mg's site"}, "method": {"name": "DD-RSH-CAM supercell at one k-point, with the atoms held where r²SCAN+rVV10 left them after a search in PBEsol, and corrected for its size", "program": "VASP 6.6.1, with our DFT code for the band gap and the permittivities, and pydefect 0.10.1 for the correction", "known_error": "Four deep acceptors' levels were 0.4 to 1.2 eV deeper than measured."}, "notes": ["Charges from +1 to −1 were calculated, in a supercell of 64 atoms whose images lie 13.0 Å apart. There, at one mean-value k-point, away from Γ, VASP relaxed eight defect structures with PBEsol, and then, with r²SCAN+rVV10, the best at each charge that the defect held. A relaxation stops, often at its first step in the second functional, once it is predicted to gain under 4 meV more in the first or 8 meV in the second, and that gain is counted. One that runs out of steps may have up to 50 meV left. The size correction (after Kumagai and Oba) uses a static permittivity of 9.9.", "This Li has no valence electron left to give once the defect's charge is −1, so at +1 the further holes are on the host's atoms, some of which may have formed a new bond. Only the nearest neighbours are listed, so longer bonds may be left out.", "The remaining notes are on the crystal's structure and ground state.", "The gap in r²SCAN+rVV10 is typically 20 to 30% too narrow, by our tests.", "With spin–orbit coupling a gap in r²SCAN+rVV10 is usually too narrow, so it needn't be nearer the real one than the gap without."], "caution": "Some of these results are doubtful; see the notes after them.", "values": {"host_band_gap_eV": 2.19, "stable_charges": [1, -1], "further_charges_may_be_stable": true, "transition_levels": [{"charges": "+1/-1", "above_valence_band_eV": 0.16, "below_conduction_band_eV": 2.04}]}, "structure": {"cell": {"a": 13.013}, "sites": [["Mg", "4a", 0, 0, 0], ["Cd", "4b", 0.5, 0.5, 0.5], ["Cd", "24g", 0.0007, 0.25, 0.25], ["Te", "16e", 0.1236, 0.1236, 0.1236], ["Te", "16e", 0.625, 0.625, 0.625]], "relaxed_in": "r²SCAN+rVV10", "starting_structure": "an ordered model of a disordered alloy, made by putting other elements into a structure from the Materials Project or the Crystallography Open Database and relaxing it with the learned potential PET-OMat"}, "ground_state": {"method": "r²SCAN+rVV10", "program": "our DFT code", "energy_above_hull_meV_per_atom": 1, "magnetic_order": "none"}, "notes_on_the_results": {"notes": ["VASP then ran DD-RSH-CAM on three of the defect's structures and on the perfect cell, with the atoms held. Those are the states that were stable in r²SCAN or might become so, and the hybrid hasn't tested any other charge. The valence-band top is the perfect cell's highest level, moved by r²SCAN's step from its k-point to the true top, and the gap of 2.2 eV is DD-RSH-CAM's by our DFT code. These values leave out spin–orbit coupling, which narrows the ground state's gap by 0.26 eV. DD-RSH-CAM's share of exact exchange falls from 100% at short range to 14% at long range, which is the inverse of the crystal's electronic permittivity, and is half way between at 0.4 Å.", "As the Fermi level rises through the gap, the defect's charge goes from +1 to −1. (+1/−1) lies 0.16 eV above the valence-band top and 2.04 eV below the conduction-band bottom. It takes more than one electron at once, but there the charge 0 lies 0.06 eV higher by a hydrogen-like estimate, so near that a negative U isn't shown.", "Counting from the valence-band top, the study from r²SCAN+rVV10's energies, in HSE06's gap of 1.8 eV, has (0/−1) shallow, about 0.091 eV from the valence-band top by a hydrogen-like model.", "At a charge of −1, it has 4 Te at 2.71 Å, where Mg had 4 Te at 2.79 Å. At a charge of +1, it has 4 Te at 2.61 to 2.80 Å, where Mg had 4 Te at 2.79 Å, and lies 0.6 Å off the site, and 2 Te atoms have moved 0.8 to 0.9 Å off their sites.", "In DD-RSH-CAM some of the charge is in a band at a charge of 0, so that state is left out.", "These further numbers aren't settled. A state at a charge of 0 isn't counted, since some of the charge is in a band. If it is counted, then by DD-RSH-CAM's own states, at +1, 0 and −1, (+1/0) lies 0.04 eV above the valence-band top, and (0/−1) lies 0.28 eV above the valence-band top. The energy of so spread a hole depends on the cell. At its one k-point, the perfect crystal's highest filled level lies 0.11 eV below the valence-band top, and the hole gains up to 0.20 eV by exchange with itself.", "A charge of 0 came out stable in r²SCAN, and here its energy is only an estimate, so the level that skips it may be false.", "The remaining notes are on the crystal's structure and ground state.", "The ground state's band edges weren't searched for again with spin–orbit coupling, so its gap with that may be too wide."]}, "run_times": {"this_property": ["Our DFT code, r²SCAN DFPT permittivity and Born charges with their ground state (16 atoms, 4×4×4 k-mesh, 4×4×4 k-mesh for the density and further k-points of its own for the field's response): 8.3 min on 4 vCPUs (Intel Xeon Platinum 8375C).", "Our DFT code, RPA@r²SCAN dielectric matrix at one q-point with its ground state (16 atoms, 1 k-point, 2,298 empty bands, 100 eV screening cutoff): 56 s on 16 vCPUs (AMD EPYC).", "Our DFT code, DD-RSH-CAM single point (16 atoms, 3×3×3 k-mesh): 72 s on 16 vCPUs (AMD EPYC).", "Our DFT code, r²SCAN single point, 2 runs (16 atoms): 9 s (16 k-points) and 15 s (4×4×4 k-mesh) on 4 vCPUs (AMD EPYC).", "Our DFT code, r²SCAN single point with band energies, 3 runs (16 atoms): from 10 s (16 k-points, bands at 2 k-points) to 31 s (16 k-points, bands at 22 k-points) on 4 vCPUs, summing to 62 s.", "Our DFT code, HSE06 single point (16 atoms, 3×3×3 k-mesh): 90 s on 16 vCPUs (AMD EPYC).", "Our DFT code, r²SCAN DFPT Γ-point phonons, permittivity and Born charges with their ground state (16 atoms, 4×4×4 k-mesh, 4×4×4 k-mesh for the density and further k-points of its own for the field's response): 2.1 min on 16 vCPUs (AMD EPYC).", "pydefect, finite-size charge corrections, 9 runs: 2 to 3 s each on 4 vCPUs (AMD EPYC), summing to 21 s.", "Its runs, timed or not, include those on the perfect crystal, and the semilocal search for the defect's structures."]}}